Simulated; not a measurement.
{"material": "amorphous Hf₀.₈Si₀.₂O₁.₂₂N₀.₅₂ on GaN", "family": "amorphous insulators on GaN and silicon carbide", "design": {"channel": "GaN", "host": "Hf", "guest": "Si", "share": 0.2, "nitrogen": 0.3}, "what": "band alignment of amorphous Hf₀.₈Si₀.₂O₁.₂₂N₀.₅₂ on GaN(0001)", "method": "The line-up is the mean of 10 stacks in r²SCAN, and the insulator's edges are the median of 6 vibrating cells in dielectric-dependent PBE0. All were quenched with the learned potential PET-MAD. The channel's edges are HSE06's, with spin–orbit coupling. The code is our DFT code, but for the channel's lattice and spin–orbit shift and the permittivity, which are VASP's. The interfaces are abrupt, with no interlayer. A stack has a gap if r²SCAN gives it over 0.3 eV at its one k-point. The others are averaged in, and the barriers are unsound if they are the majority. The optical permittivity is from r²SCAN in VASP.", "check_against_measurements": {"summary": "Barriers for holes were compared with 18 photoemission values from three groups, mostly of simple oxides on GaN. A change of insulator within one group's values was 0.63 eV off, against 1.03 eV for predicting no change, but among the metal oxides alone it was hardly better than predicting no change. Barriers for electrons failed the same check (1.6 eV off, no better than no change), and oxynitrides, the interface's own dipole and the other properties are unchecked.", "properties": {"barrier for holes": {"bar": "missed, with an error in a change of 0.63 eV, where 0.5 was allowed and predicting no change gives 1.03", "least_change_taken_as_resolved": "0.65 eV"}}, "failed": {"barrier for electrons": "an error in a change of 1.63 eV, against a bar of 0.50 and 1.60 for predicting no change"}}, "known_limit": "Against 12 measured cases on GaN and SiC, ten of this method's conduction edges were within about 0.8 eV, as often high as low. MgO's was about 3 eV too low, and that of an oxide of Al and Ti 1.5 eV too high. So a change in the barrier for electrons between insulators was no better than predicting none.", "caveats": ["By our own rule, a cell is partly crystallised if its cations' strongest Bragg peak is over half a perfect crystal's. Glassy ones have 0.15 to 0.4 of it, and some lie between.", "The hybrid's gaps of these glasses can miss those of real films by about 2 eV either way. Silica's is 9.9 eV against a measured 8.9 (Afanas'ev and Stesmans, 2000), and MgO's barriers on GaN are 2.3 eV for holes and 0.1 for electrons, against a measured 1.2 and 2.8 (Supardan and colleagues, 2019)."], "against_photoemission": "This very pair wasn't compared. In the check's HfO₂ on GaN, the barrier for holes is 0.31 eV above the median of 2 series of measurements (whose values span 1.3 eV). Nitrogen moves the valence edge, and this design may miss by another amount.", "percent_of_stacks_with_a_gap": 100.0, "channel_gap_ev": 3.154, "values": {"electron_barrier_ev": 1.459, "hole_barrier_ev": 0.124, "insulator_gap_ev": 4.737, "density_g_cm3": 8.021, "optical_permittivity": 4.433}, "standard_errors_of_sampling": {"electron_barrier_ev": 0.121, "hole_barrier_ev": 0.15, "insulator_gap_ev": 0.154, "density_g_cm3": 0.09, "optical_permittivity": 0.05}, "partly_crystallised_but_counted_with_the_rest": {"stacks": "0 of 10", "cells_of_the_glass": "0 of 6"}, "definitions": "The barrier for holes is the channel's valence edge less the insulator's, and that for electrons is the insulator's conduction edge less the channel's. By our own rule, the glass's valence edge passes over one filled level for every 20 anions, which in oxides usually puts it 0.2 to 0.7 eV under the highest, and with nitrogen can put it further. Its conduction edge passes over up to as many empty levels that are spread over fewer than ten atoms.", "run_times": ["r²SCAN and HSE06 on the channel's crystal in our DFT code (4 atoms): 11 s on 16 vCPUs (Intel Xeon).", "melt, quench and vibrations of the glass with PET-MAD, 6 runs (107 atoms): 1,680 to 2,233 s each on 4 vCPUs (AMD EPYC).", "r²SCAN relaxation of the glass in our DFT code, 6 runs (107 atoms): 261 to 727 s each on 16 vCPUs (AMD EPYC, Intel Xeon).", "levels of the glass in our DFT code, once with HSE06 and twice with dielectric-dependent PBE0, 6 runs (107 atoms): 474 to 997 s each on 16 vCPUs (AMD EPYC, Intel Xeon).", "melt and quench of the insulator on the channel with PET-MAD, 10 runs (288 atoms): 1,169 to 2,552 s each on 16 vCPUs (AMD EPYC).", "r²SCAN relaxation of the stack in our DFT code, 10 runs (378 atoms): 394 to 1,116 s each on 16 vCPUs (AMD EPYC, Intel Xeon)."]}